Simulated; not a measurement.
{"film": "amorphous SiOₓ with x = 1.75", "guest": "Rh", "method": "Plane-wave PAW DFT in our DFT code, at Γ, in fixed periodic cells with one added atom of the guest. Many starts were proposed by a learned potential, and r²SCAN found every structure here, with a cutoff of 330 eV, coarse grids and a held total spin. Energies are single points at those structures, with a free spin and the program's search for lower electronic states, in r²SCAN, r²SCAN+rVV10 and PBEsol at 570 eV, and in HSE06 and DD-PBE0 at 510 eV. (The cutoffs are smooth, and the program's warnings quote their upper ends, 10% higher.) Another method may prefer another site, spin or path than r²SCAN's. DD-PBE0 is PBE0 with 1/ε∞ of exact exchange, here 0.43. A full shell with a wide gap was tested for a magnetic state only in r²SCAN. There is no spin–orbit coupling, and no thermal or zero-point term. A cell's highest filled and lowest empty Kohn–Sham levels are given where they lie at the guest, shifted for its images, which can put them outside the gap.", "cells": "The film is modelled by 5 periodic cells, with no surface, which were chosen from 12 for a low energy and a wide gap. Each was built from chosen groups, with no dangling bond, by Wooten, Winer and Weaire's bond switching on our own rough springs, at a chosen 2.2 g/cm³, so its chemistry is assumed, and a deposited film has more defects. The learned potential PET-MAD-S 1.6 then relaxed each, with or without a brief anneal, and kept whichever of 30 or more local disturbances lowered it, and r²SCAN+rVV10 relaxed it to zero stress. This record uses 2 of them.", "check_against_measurements": "We found no measured energy of solution or charge level to check these against. Ten ions' bonds in silica, two silicate glasses and As₂Se₃ were a mean of 3.7% from those in X-ray absorption, and mostly too long, which missed our mark of 3%. The measured ions have compensating charges nearby, which these lack, and six are in a glass of another composition.", "known_errors": "Cells scatter by a median 0.14 eV, and in 10 trials another seed's first search moved the stablest energy by a mean of 0.15 eV (each about 6% of a typical one), and at worst by 0.65 eV. In cells four times as large, 9 energies at charge +1 moved by a mean of 0.02 eV (about 1%), 16 at +2 by 0.10 eV (2%), and 10 at higher charges by 0.25 eV (5%), and at worst by 0.53 eV. About a tenth of charged sites have a potential that is centred away from the guest, and can be further off. VASP's r²SCAN, at the same structures, differed from 21 energies of solution by a mean of 0.04 eV (1.5%). A search twice as hard found a site over 0.1 eV lower for 16 of 81 charges, and ended that much higher for 3. Real films have rarer and deeper sites, and other defects, than a few small cells do, and their density may differ.", "film_alone": {"atoms_in_a_cell": {"Si": 40, "O": 70}, "density_g_per_cm3": 2.28, "r²SCAN_permittivity_at_Γ_as_a_median_of_three_cells": {"static": 4.16, "optical": 2.35}, "gap_at_Γ_eV": {"r²SCAN": 4.88, "r²SCAN+rVV10": 4.83, "PBEsol": 4.38, "HSE06": 5.78, "DD-PBE0": 8.06}}, "definitions": "An energy of solution is that of moving one atom from its own crystal (fcc Rh, relaxed in each semilocal method on a dense mesh), or from the vacuum, to the lowest site found in a cell. Any electrons go to or from the middle of that method's gap. A real contact sets another Fermi level, and each eV higher adds the charge × 1 eV, so a negative energy needn't mean that the metal dissolves. A charge is the whole cell's, and needn't be the guest's oxidation state. Its images are corrected by Kumagai and Oba's scheme. Charges from −1 to +3 were tried. A learned potential relaxed over 100 starts in a cell, in its voids and its bonds, and at each charge r²SCAN relaxed the lowest few and some others. In cell 1 r²SCAN also started from low sites found there for Pd. The guest replaces no atom, so a slow reaction with the film could end lower. A charge has values only if r²SCAN leaves no loose electron, hole or spin in the film in at least half of the cells, though the film's own bonds may take up or give a pair of electrons. A level under 0 or over the gap lies in a band. Two of the film's atoms count as bonded up to 0.33 Å over their covalent radii's sum, unless both are Si, Ge, B or P and they share two or more N, O or C neighbours. A bond is listed as broken or made only if their distance also changes by over 0.5 Å, and a metal's contacts with metals, Si or Ge aren't listed.", "stablest_charge_at_mid-gap": {"r²SCAN": "0", "r²SCAN+rVV10": "0", "PBEsol": "0", "HSE06": "0", "DD-PBE0": "0"}, "its_mean_energy_of_solution_eV": {"from_the_free_atom": {"r²SCAN": -3.29, "r²SCAN+rVV10": -3.65, "PBEsol": -4.26, "HSE06": -2.51}}, "references'_moments_μB": {"the_free_atom": 3.0}, "mean_charge_levels_over_the_valence_edge_eV": {"r²SCAN": {"+3/+1": -0.54, "+1/0": 1.94, "0/−1": 2.92}, "r²SCAN+rVV10": {"+3/+1": -0.53, "+1/0": 1.92, "0/−1": 2.89}, "PBEsol": {"+3/+1": -0.62, "+1/0": 1.84, "0/−1": 2.42}, "HSE06": {"+3/+1": 0.03, "+1/0": 2.48, "0/−1": 3.52}, "DD-PBE0": {"+3/+1": 1.29, "+1/0": 3.59, "0/−1": 4.96}}, "methods_agree_on": {"the_stablest_charge": true, "the_sign_from_its_crystal": true, "the_sign_from_the_free_atom": true}, "by_charge": {"0": {"mean_from_the_free_atom_eV": {"r²SCAN": -3.29, "r²SCAN+rVV10": -3.65, "PBEsol": -4.26, "HSE06": -2.51}, "r²SCAN_lowest_sites": {"cell 1": {"film's_bonds_changed": {"broken": {"Si–O": 1, "Si–Si": 1}, "made": {"Si–O": 1}}, "neighbours_Å": "Si 2.20, Si 2.22, O 2.34, O 2.50", "cell's_moment_μB": 1.0, "guest's_Hirshfeld_moment_μB": 0.79, "highest_filled_level": {"over_the_film's_valence_edge_eV": 1.0, "share_on_the_guest": 0.35}, "lowest_empty_level": {"over_the_film's_valence_edge_eV": 2.32, "share_on_the_guest": 0.74}}, "cell 2": {"film's_bonds_changed": "none", "cell's_moment_μB": 1.0, "guest's_Hirshfeld_moment_μB": 0.52, "highest_filled_level": {"over_the_film's_valence_edge_eV": 1.86, "share_on_the_guest": 0.44}, "lowest_empty_level": {"over_the_film's_valence_edge_eV": 3.06, "share_on_the_guest": 0.49}}}}, "+1": {"mean_from_the_free_atom_eV": {"r²SCAN": -2.79, "r²SCAN+rVV10": -3.15, "PBEsol": -3.9, "HSE06": -2.1, "DD-PBE0": -1.58}, "r²SCAN_lowest_sites": {"cell 1": {"charge_correction_in_that_eV": 0.36, "film's_bonds_changed": {"broken": {"Si–Si": 2, "Si–O": 1}, "made": {"Si–O": 1}}, "cell's_moment_μB": 0, "lowest_empty_level": {"over_the_film's_valence_edge_eV": 2.35, "share_on_the_guest": 0.36}}, "cell 2": {"charge_correction_in_that_eV": 0.33, "film's_bonds_changed": {"broken": {"Si–Si": 1}, "made": {"Si–O": 1}}, "neighbours_Å": "Si 2.20, Si 2.23, Si 2.25", "cell's_moment_μB": 0, "highest_filled_level": {"over_the_film's_valence_edge_eV": -0.86, "share_on_the_guest": 0.71}, "lowest_empty_level": {"over_the_film's_valence_edge_eV": 2.32, "share_on_the_guest": 0.41}}}}, "+2": {"mean_from_the_free_atom_eV": {"r²SCAN": 0.44, "r²SCAN+rVV10": 0.03, "PBEsol": -0.71, "HSE06": 0.98, "DD-PBE0": 1.21}, "r²SCAN_lowest_sites": {"cell 1": {"charge_correction_in_that_eV": 1.46, "film's_bonds_changed": {"broken": {"Si–Si": 2, "Si–O": 1}, "made": {"Si–O": 2}}, "cell's_moment_μB": 1.0, "guest's_Hirshfeld_moment_μB": 0.82, "lowest_empty_level": {"over_the_film's_valence_edge_eV": -1.05, "share_on_the_guest": 0.75}}, "cell 2": {"charge_correction_in_that_eV": 1.29, "film's_bonds_changed": {"broken": {"Si–Si": 1}, "made": {"Si–O": 1}}, "neighbours_Å": "Si 2.15, O 2.23, Si 2.25", "cell's_moment_μB": 1.0, "guest's_Hirshfeld_moment_μB": 0.85, "highest_filled_level": {"over_the_film's_valence_edge_eV": -1.69, "share_on_the_guest": 0.81}, "lowest_empty_level": {"over_the_film's_valence_edge_eV": 0.09, "share_on_the_guest": 0.78}}}}}, "doubts": ["Some of these results are doubtful; see the notes after them."], "notes_on_the_results": {"doubts": ["At charge +3 in cell 1, the charge may only just stay at the guest, as it didn't in the search's first look, which can have been at another site."]}, "run_times": ["the guest's starting places, by geometry alone, 2 runs: 16 to 17 s each on 4 vCPUs (Intel Xeon).", "relaxations with a learned potential, and not DFT, 20 runs (111 atoms): 6 to 33 s each on one shared H100.", "relaxations at each charge, in r²SCAN at the searches' cutoff, in our DFT code, 2 runs (111 atoms): 208 to 235 s each on one H100.", "relaxations at each charge, in r²SCAN at the searches' cutoff, in our DFT code, 5 runs (111 atoms): 201 to 870 s each on 4 vCPUs (AMD EPYC 9755).", "relaxations of the film with the guest taken out, in r²SCAN at the searches' cutoff, in our DFT code, 6 runs (110 atoms): 137 to 1,189 s each on 4 vCPUs (AMD EPYC 9755, Intel Xeon).", "single points in r²SCAN, with the search for lower states, in our DFT code, 5 runs (110 atoms): 77 to 293 s each on 8 vCPUs (AMD EPYC 9755).", "single points in r²SCAN, then r²SCAN+rVV10, then PBEsol, with the search for lower states, in our DFT code, 12 runs (110 to 111 atoms): 52 to 360 s each on 8 vCPUs (AMD EPYC, AMD EPYC 9755, Intel Xeon 6975P-C).", "single points in HSE06, then DD-PBE0, with the search for lower states, in our DFT code, 2 runs (110 atoms): 16 to 18 s each on one H200.", "single points in HSE06, then DD-PBE0, with the search for lower states, in our DFT code, 10 runs (111 atoms): 27 to 46 s each on one H100.", "the free atom in r²SCAN, in our DFT code (1 atoms): 34 s on 8 vCPUs (AMD EPYC).", "the free atom in r²SCAN+rVV10, in our DFT code (1 atoms): 91 s on 8 vCPUs (Intel Xeon).", "the free atom in PBEsol, in our DFT code (1 atoms): 21 s on 8 vCPUs (AMD EPYC).", "the free atom in HSE06, in our DFT code (1 atoms): 59 s on 8 vCPUs (Intel Xeon).", "the free atom in DD-PBE0, in our DFT code (1 atoms): 162 s on 8 vCPUs (AMD EPYC).", "the guest's own crystal, relaxed in r²SCAN, in our DFT code (1 atoms): 12 s on 8 vCPUs (AMD EPYC).", "the guest's own crystal, relaxed in r²SCAN+rVV10, in our DFT code (1 atoms): 25 s on 8 vCPUs (Intel Xeon).", "the guest's own crystal, relaxed in PBEsol, in our DFT code (1 atoms): 13 s on 8 vCPUs (AMD EPYC)."]}